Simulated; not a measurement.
{"formula": "Cs5SbO4F2", "space_group": "Amm2", "property": "relaxed structure and formation energy", "method": {"name": "r²SCAN+rVV10", "program": "dft"}, "notes": ["The values with spin–orbit coupling rest on a further run, with no atom moved. All the others leave it out.", "The hull is built from a list of measured and predicted phases of these elements, in the same method. Most of those were relaxed by a learned potential and then loosely by DFT, which in a few left the potential's cell as it was.", "A label such as Cs1 counts that element's sites, in the structure's order.", "The formation energy is relative to bcc Cs, rhombohedral Sb, O₂ molecules and F₂ molecules.", "Our list of phases has no other structure of this formula, so none was compared.", "The gap in r²SCAN+rVV10 is typically 20 to 30% too narrow, by our tests."], "structure": {"cell": {"a": 8.409, "b": 10.667, "c": 6.919}, "sites": [["Cs", "2a", 0, 0, 0], ["Cs", "8f", 0.2625, 0.1796, 0.4953], ["Sb", "2b", 0.5, 0, -0.0006], ["O", "4c", 0.3178, 0, 0.1589], ["O", "4e", 0.5, 0.1426, 0.8371], ["F", "4d", 0, 0.2262, 0.7547]], "relaxed_in": "r²SCAN+rVV10", "before_relaxation": {"source": "a calculated one from the Alexandria database", "space_group": "Amm2", "cell": {"a": 8.454, "b": 11.253, "c": 7.095}, "sites": [["Cs", "2a", 0, 0, 0], ["Cs", "8f", 0.2628, 0.1811, 0.4928], ["Sb", "2b", 0.5, 0, 0.0058], ["O", "4c", 0.3173, 0, 0.1677], ["O", "4e", 0.5, 0.139, 0.8491], ["F", "4d", 0, 0.2131, 0.7596]]}}, "values": {"formation_energy_eV_per_atom": -2.122, "energy_above_hull_meV_per_atom": 30, "cohesive_energy_eV_per_atom": 3.78, "band_gap_eV": 3.55, "gap_is_direct": true, "least_direct_gap_eV": 3.55, "density_g_per_cm3": 4.75, "volume_Å3_per_atom": 25.86, "magnetic_order": "none", "formation_energy_with_spin_orbit_eV_per_atom": -2.12, "band_gap_with_spin_orbit_eV": 3.54, "least_direct_gap_with_spin_orbit_eV": 3.54, "dimensions_of_bonding": 3, "is_polar": true, "nearest_neighbours_Å": {"Sb–O": 1.89, "Cs–F": 2.89, "Cs–O": 2.89}, "neighbours": {"Cs1": "2 O at 2.89 Å and 4 F (2 at 2.95 and 2 at 3.41 Å)", "Cs2": "2 F at 2.89 and 2.94 Å and 4 O (3 at 2.96 to 3.12 and 1 at 3.63 Å)", "Sb": "4 O at 1.89 Å [SbO₄ tetrahedron]", "O1": "1 Sb at 1.89 Å and 5 Cs (1 at 2.89, 2 at 3.05 and 2 at 3.63 Å)", "O2": "1 Sb at 1.89 Å and 4 Cs (2 at 2.96 and 2 at 3.12 Å)", "F": "6 Cs (5 at 2.89 to 2.95 and 1 at 3.41 Å)"}, "shortest_distances_of_other_pairs_Å": {"Cs–Cs": 3.77, "Cs–Sb": 3.96}, "lowest_mixture_of_other_formulas": [{"formula": "Cs3SbO4", "space_group": "Pnma", "share_of_atoms": 0.667, "formation_energy_eV_per_atom": -1.769, "structure_is_from": "the Materials Project"}, {"formula": "CsF", "space_group": "Fm-3m", "share_of_atoms": 0.333, "formation_energy_eV_per_atom": -2.919, "structure_is_from": "the Materials Project"}], "energy_above_that_mixture_meV_per_atom": 30}, "notes_on_the_results": {"notes": ["DFT reaches this structure both by itself and after a learned potential has taken the relaxation's first steps. No distortion of lower symmetry was looked for, except any that an order of spins or orbitals brings, so the crystal may be unstable against one.", "No moments survive from a start with parallel spins.", "The band gap is direct, at Γ."], "on_the_method": {"known_error": "On compounds with a large volume per atom in our tests, it missed measured formation enthalpies by 0.06 eV per atom and volumes by 1.7% on average. Its competing phases and elements may have used any of our builds. Put on one zero, their energies agreed within 0.13 meV per atom in nine of ten, but about one magnetic run in fifty ended in another state."}}, "run_times": {"relaxation_and_ground_state": ["The learned potential PET-MAD, first guess at the structure, which DFT may not use (12 atoms): 12 s on 4 vCPUs (AMD EPYC).", "r²SCAN+rVV10 single point, 4 runs (12 atoms): from 15 s (3×3×3 k-mesh) to 37 s (36 k-points, spin-polarised) on 4 vCPUs (Intel Xeon), summing to 1.9 min.", "r²SCAN+rVV10 relaxation (12 atoms, 45 k-points, 5 steps): 12 s on 16 vCPUs (Intel Xeon).", "r²SCAN+rVV10 relaxation (12 atoms, 3×3×3 k-mesh, 5 steps): 21 s on 4 vCPUs (Intel Xeon).", "r²SCAN+rVV10 single point with band energies (12 atoms, 45 k-points, bands at 56 k-points): 18 s on 16 vCPUs (Intel Xeon).", "r²SCAN+rVV10 single point with band energies (12 atoms, 45 k-points, bands at 4 k-points): 25 s on 4 vCPUs (Intel Xeon).", "r²SCAN+rVV10+SOC single point with band energies (12 atoms, 3×3×3 k-mesh, bands at 9 k-points): 14 s on 16 vCPUs (Intel Xeon).", "Together these used 23 vCPU-minutes."]}}